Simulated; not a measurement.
{"step": "CH2CH* → CH2* + CH*", "face": "ScSi(010)", "about": "Part of a network of reactions for the thermal atomic layer deposition of ScSi on itself. The slab was cut from the crystal at rev-vdW-DF2's lattice (a = 3.975, b = 9.870, c = 3.658 Å), and is 7.6 Å thick, with its lowest 50% of atoms held and Sc and Si outermost. In rev-vdW-DF2 it had the lowest surface energy of 26 endings of 9 low-index faces that aren't polar, each in its smallest cell, at chemical potentials midway between those of the film's equilibria with its two neighbouring solids. In rev-vdW-DF2's tests of this slab with Cl, CO and an adatom, a finer k-mesh than the energies' moved an energy of adsorption by up to 0.01 eV (0.6%), a wider cell (where the site was the same) by 0.007 eV (0.3%), and more held layers by 0.02 eV (1.1%), where the percentages are of those energies' mean size. Its low work function can bring the program's warning of density in the vacuum, but 7.5 Å more vacuum moved the energies of HN(CH₃)₂, CH₃ and Br by at most 0.001 eV (0.1% of their binding).", "method": "Plane-wave PAW DFT in our DFT code. rev-vdW-DF2 made the structures and vibrations, from starts that learned potentials proposed, and r²SCAN+rVV10, optB88-vdW and RPBE are single points on those structures. optB88-vdW is close kin to rev-vdW-DF2, so their agreement shows little, and RPBE has no dispersion, so it binds large fragments too weakly. A star marks what is adsorbed. Each fragment is alone in its cell on a clean face, where a film that grows is crowded and rough. Energies are electronic, with no zero-point energy unless they say so. The slab is Sc32Si32, with its lowest 32 atoms held, in a cell of 1.16 nm² by 22.5 Å, with a dipole correction. Its k-mesh is 2×2 shifted for structures and 3×3 for energies, which are extrapolated from a Gaussian smearing of 0.2 eV. Each energy had a search for lower electronic states. rev-vdW-DF2's also tested for a magnet, and the other methods have spin only where it found one. Wavenumbers are with the slab held still, so by the reduced mass the stretch of a bond to one of its atoms is too low, by up to about half where that atom is much the lighter. Reactants and products are each at their lowest found, and apart, from runs that aren't among those timed here. Atoms count as bonded within 1.22 times the sum of their covalent radii plus 0.1 Å, and hollows of different stacking aren't told apart.", "search": "The learned potential PET-MAD began 18 scans and 40 guesses with the bonds half made, and refined the lowest, which it also tried at 24 other places. Another learned potential climbed from 32 copies of the lowest tops. DFT tried 2 of the lowest paths, and a lower one may exist. Moves between sites and conformers are taken to be faster than the step. One calculator jumped between all these structures, which is the likely cause of any warning on its trajectory's energy.", "known_errors": ["Against 15 barriers of small molecules on Ru, Rh, Ir and NiAl, derived from measurements (three are those of functionals that match molecular beams, one of them RPBE), the mean absolute error was 0.41 eV (46% of the mean size) in rev-vdW-DF2, 0.50 (55%) in r²SCAN+rVV10, 0.35 (39%) in optB88-vdW and 0.16 (18%) in RPBE. On average rev-vdW-DF2 put the 7 from the gas 0.56 eV (77%) too low, the 5 splittings on the surface 0.29 eV (31%) too low and the 3 recombinations 0.28 eV (22%) too high. In rev-vdW-DF2, 29 differences between them of over 0.2 eV (0.87 on average) were 58% off, and 86% had the right sign. So rev-vdW-DF2 missed our pass mark (0.2 eV and 25%, with differences under 50% off and 85% right in sign). RPBE met it. Trends between faces are barely tested. No measured case had a halogen, a precursor or a large ligand, or was on Mo or a silicide.", "A random 162 steps were searched again on PET-MAD alone, about three times as hard and from another seed. In rev-vdW-DF2 its top was over 0.1 eV lower (about 14% of a typical barrier) in 24, and that much higher in 11. Only 10 of the lower ones were converged saddles that lead to the products, and those were at most 0.5 eV lower.", "As a test of the program alone, VASP made r²SCAN+rVV10 single points on the same structures for 1099 steps of smaller fragments without spin. Its barriers differed from our DFT code's by a mean 0.004 eV (0.6% of their mean size), and by at most 0.03."], "outcome": "The top is a saddle that was converged on DFT's forces, with a negative curvature along its mode. DFT relaxations from its two sides gave the structures before and after it. Those could stop at 0.05 eV/Å, so either may be a shelf and no true minimum.", "top_above_the_reactants_eV": {"rev-vdW-DF2": 1.62, "r²SCAN+rVV10": 1.69, "optB88-vdW": 1.68, "RPBE": 1.96, "range": "0.34 eV, 20% of their mean size (0.07 eV without RPBE)"}, "reaction_energy_eV": {"rev-vdW-DF2": 0.54, "r²SCAN+rVV10": 0.49, "optB88-vdW": 0.57, "RPBE": 0.73, "range": "0.24 eV, 41% of their mean size (0.08 eV without RPBE)", "signs": "agree"}, "rates": {"about": "By transition-state theory, at kT/h over the highest in free energy of the top and the two sides, with no tunnelling, diffusion or count of equivalent paths. Where two fragments meet, a constant is per site, and is to be multiplied by both coverages. The adsorbate's atoms vibrate harmonically on a rigid slab, with imaginary modes and those under 50 cm⁻¹ raised to that, which understates the entropy of what is loosely bound.", "°C": [200, 300, 400], "forward": {"rev-vdW-DF2_zero_point_change_to_the_top_eV": -0.14, "rev-vdW-DF2_prefactor_over_the_top_at_300_°C_per_s": "3.0e+12", "log10_rate_constant_per_s": {"rev-vdW-DF2": [-3.3, -0.5, 1.5], "r²SCAN+rVV10": [-4.1, -1.1, 1.0], "optB88-vdW": [-4.0, -1.0, 1.0], "RPBE": [-6.9, -3.5, -1.0], "range": [3.6, 3.0, 2.5], "range_without_RPBE": [0.8, 0.6, 0.5]}}, "backward": {"rev-vdW-DF2_zero_point_change_to_the_top_eV": 0.0, "rev-vdW-DF2_prefactor_over_the_top_at_300_°C_per_s": "3.8e+12", "log10_rate_constant_per_s": {"rev-vdW-DF2": [1.1, 3.1, 4.5], "r²SCAN+rVV10": [-0.2, 2.0, 3.6], "optB88-vdW": [0.8, 2.8, 4.3], "RPBE": [-0.5, 1.8, 3.4], "range": [1.6, 1.3, 1.1], "range_without_RPBE": [1.3, 1.1, 0.9]}}}, "in_rev-vdW-DF2": {"apart": {"CH2CH*": "C to 2 Sc; C to 1 Sc", "CH2*": "C to 2 Sc and 1 Si", "CH*": "C to 2 Sc and 1 Si"}, "along_the_path": {"before": {"eV_against_the_top_on_the_structures_mesh": -1.11, "parting_C1–C3_Å": 1.52, "bonded": "C to 2 Sc and 1 Si (×2); H to 1 Sc"}, "top": {"eV_against_the_top_on_the_structures_mesh": 0.0, "parting_C1–C3_Å": 2.22, "bonded": "C to 2 Sc and 1 Si (×2)"}, "after": {"eV_against_the_top_on_the_structures_mesh": -1.15, "parting_C1–C3_Å": 3.02, "bonded": "C to 2 Sc and 2 Si; C to 2 Sc and 1 Si"}}, "at_the_top": {"bonds_to_the_slab_Å": {"C1–Si(s)": [1.92], "C1–Sc(s)": [2.2, 2.35], "C3–Si(s)": [2.0], "C3–Sc(s)": [2.4, 2.44]}, "own_bonds_Å": {"C1–H2": 1.11, "C3–H4": 1.11, "C3–H5": 1.11}, "bader_charge_e": -2.27, "bader_charges_e": {"C1": -1.27, "H2": -0.02, "C3": -0.91, "H4": -0.03, "H5": -0.03}, "work_function_eV": {"clean": 2.93, "with_it": 3.02}, "d_band_centre_of_the_bonded_atoms_when_clean_eV": 1.38, "largest_move_of_a_slab_atom_Å": 0.12, "wavenumbers_cm-1": "551i 207 234 369 421 441 480 508 617 639 720 1358 2835 2886 2891", "structure_Å": "C1 0.00 0.00 1.03; H2 -0.57 0.25 1.94; C3 1.46 1.66 1.26; H4 2.13 1.10 1.94; H5 0.81 2.26 1.94; Si(s) 0.74 0.95 -0.47; Sc(s) -1.89 0.95 0.02; Sc(s) 1.00 -1.71 0.07; Sc(s) 3.44 1.09 0.03; Sc(s) 0.69 3.63 0.03"}}, "run_times": ["a search for a fragment's poses with the learned potential PET-MAD (69 atoms): 109 s on 16 vCPUs (AMD EPYC).", "a search for a step's saddles with the learned potential PET-MAD (69 atoms): 659 s on 16 vCPUs (Intel Xeon).", "rev-vdW-DF2 search for a saddle and its ends in our DFT code, with the learned potential PET-MAD choosing the steps (69 atoms): 678 s on 16 vCPUs (Intel Xeon).", "rev-vdW-DF2 relaxation of a slab in our DFT code (64 atoms): 66 s on 16 vCPUs (Intel Xeon).", "rev-vdW-DF2 single point on a slab in our DFT code, with a search for lower electronic states, 3 runs (64 to 69 atoms): 38 to 404 s each on 16 vCPUs (AMD EPYC, Intel Xeon).", "r²SCAN+rVV10 single point on a slab in our DFT code, with a search for lower electronic states, 2 runs (64 to 69 atoms): 167 to 267 s each on 16 vCPUs (Intel Xeon).", "optB88-vdW single point on a slab in our DFT code, with a search for lower electronic states, 2 runs (64 to 69 atoms): 47 to 51 s each on 16 vCPUs (AMD EPYC).", "RPBE single point on a slab in our DFT code, with a search for lower electronic states, 2 runs (64 to 69 atoms): 58 to 60 s each on 16 vCPUs (Intel Xeon).", "searches for saddles and their ends with a learned potential, and not DFT (69 atoms): 20 s on one shared H100.", "rev-vdW-DF2 force constants of an adsorbate by finite differences in our DFT code (69 atoms): 1,053 s on 16 vCPUs (Intel Xeon)."]}